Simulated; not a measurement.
{"material": "amorphous SiO₂/largely crystalline HfO₂ with an oxide layer of 50% Lu and 50% P", "family": "dipole layers between amorphous silica and largely crystalline hafnia", "design": {"dopant": "P", "codopant": "Lu", "share": 50}, "added_cations_1e14_per_cm2": {"Lu": 3.63, "P": 3.63}, "method": "Learned potentials made this structure. NEP89 quenched the two films, and PET-MAD relaxed them, and then, with every mass set to 25 u, melted the middle of the stack at 5000 K, held it at 3200 K for 4.5 ps, cooled it to 1400 K in 9 ps and then to 100 K, and relaxed it. r²SCAN at 500 eV (PAW, Γ point, dipole correction) then relaxed it for up to 12 steps, towards 0.12 eV/Å. Atoms tagged 0 stayed where the potentials put them, and those tagged 2 moved as one body. The undoped stacks' and crystalline oxides' values were calculated beforehand in the DFT code, with the same PAW files. A threshold shift is the vacuum step of a blank, which is the same stack with a layer of HfO₂, less this stack's. In trials with P alone, no chain of bonds joined the silica to the hafnia in 3 of 16 cells. The shift of such a cell is that of two separate faces with the oxide between them, and not of a bonded gate stack.", "check_against_measurements": "This method missed its check: for six elements, differences between mean shifts were 0.32 V off, where 0.25 was allowed and predicting no change gives 0.44. That supports a large change's direction, and not its size. The other quantities are unchecked. No measured shift was compared for Lu. No measured shift was compared for P.", "limits": "There is no silicon channel, gate metal or fixed charge, and the layer was put at the interface by hand. The potentials have no explicit long-range electrostatics. PET-MAD's energies favour large dipoles more than r²SCAN's do, so it probably exaggerates differences between layers. The slab's free faces can set its gap. The melt's height is fixed by an assumed volume for each oxide, which the added thickness mostly repeats.", "note": "This is one small glass. Its step scatters from glass to glass by 0.6 to 1.2 V, depending on the layer, so only the mean of many is a prediction. A state's shares are as the DFT code divides it among the atoms, and another division would give other shares.", "zero_of_the_shifts": "The blank only adds HfO₂ to HfO₂, which should shift nothing, yet its vacuum step lies 0.26 ± 0.05 V from that of the stack with no layer, for an unknown cause. So the zero of these shifts is unsure by about that much, and those from the blank were mostly more negative than the measured ones.", "threshold_shift_of_all_cells_V": {"mean": -0.295, "standard_error": 0.094, "cells": 126, "mean_from_the_stack_with_no_layer": -0.034}, "r2SCAN": {"vacuum_step_hafnia_less_silica_eV": -0.591, "slab_gap_eV": 4.409, "highest_filled_state_shares": {"Si": 0.01, "O": 0.92, "Hf": 0.0, "Lu": 0.06, "P": 0.0}, "lowest_empty_state_shares": {"Si": 0.01, "O": 0.4, "Hf": 0.57, "Lu": 0.02, "P": 0.0}, "threshold_shift_V": -1.431, "largest_force_left_eV_per_angstrom": 0.112, "dopants": {"Lu": {"effective_coordination_number": 3.66, "oxygen_bond_angstrom": 2.133, "share_of_its_oxygens_on_Si": 0.47, "share_of_its_oxygens_on_Hf": 0.27}, "P": {"effective_coordination_number": 3.93, "oxygen_bond_angstrom": 1.54, "share_of_its_oxygens_on_Si": 0.12, "share_of_its_oxygens_on_Hf": 0.5}}, "Si_O_Si_bridges": 44, "oxygens_on_one_Si": 8, "O_O_bonds": 0}, "structure_from_the_learned_potentials": {"cell_angstrom": [10.5, 10.5, 30.0], "elements": "Si O O Si O O Si O O O O O O O O O O O Si Si O Si O O O O Si Si O O Si O O Si Si O Si O Si Si O O O O Si Si O O O O O O O Si Si O O O Si Si Si O O Si O O O Si O O O Si O Hf Hf O Hf O O O Hf O O Hf O O O O O O Hf Hf Hf O O O O Hf O Hf Hf O O Hf Hf O O Hf O Hf Hf O Hf O Hf O Hf O O O O O Hf O O Hf O O O Hf O O O O O O O O O O O Hf O Hf Lu O O O P O O O O Lu Lu O O O O O P O P O P O O Lu", "tags": "110110010111001001101111011001000100010100000111100100100011011010001010111222122112212221121211222211121221122221121111221122121121211221221112111111111111111111111111", "positions_angstrom": [[4.232, 9.202, 12.73], [3.342, 6.605, 9.998], [6.627, 9.704, 5.547], [9.361, 1.112, 11.145], [7.695, 6.548, 12.311], [6.718, 4.893, 7.741], [4.509, 2.993, 8.454], [5.891, 2.92, 9.302], [7.6, 8.615, 7.839], [4.11, 9.01, 14.332], [5.374, 5.558, 11.344], [6.654, 9.924, 9.945], [5.556, 5.339, 5.404], [1.045, 4.351, 6.065], [3.735, 9.861, 10.029], [8.348, 3.036, 8.404], [1.243, 9.675, 5.678], [7.576, 4.799, 10.248], [2.282, 3.941, 12.411], [0.204, 8.68, 6.455], [4.077, 7.666, 12.269], [6.349, 0.307, 11.266], [2.929, 10.089, 12.298], [1.136, 9.179, 10.508], [4.457, 6.346, 7.524], [7.759, 1.025, 11.613], [3.959, 6.278, 11.451], [7.862, 9.688, 6.624], [9.864, 2.401, 6.368], [1.724, 3.768, 10.894], [4.021, 10.445, 8.564], [7.293, 3.114, 5.956], [2.915, 6.08, 5.431], [0.961, 2.65, 9.998], [3.371, 5.82, 8.586], [4.822, 3.277, 6.875], [7.117, 3.914, 8.985], [9.637, 0.225, 9.795], [1.555, 5.878, 6.32], [6.894, 6.05, 11.038], [3.652, 4.265, 9.004], [3.831, 10.454, 5.444], [1.917, 5.953, 7.902], [3.85, 1.557, 8.653], [6.113, 4.17, 6.402], [2.308, 10.268, 10.793], [6.667, 7.288, 9.98], [1.12, 3.871, 13.515], [5.781, 9.719, 12.4], [1.891, 1.73, 6.296], [5.171, 9.845, 7.582], [1.762, 1.231, 10.344], [8.015, 0.734, 7.113], [0.844, 2.901, 6.801], [7.639, 7.002, 13.924], [9.223, 9.119, 5.946], [2.683, 10.059, 7.728], [0.941, 3.118, 8.414], [10.298, 9.256, 9.571], [7.485, 8.557, 9.451], [2.395, 0.167, 6.242], [3.033, 5.396, 12.471], [8.913, 6.236, 14.6], [8.362, 2.306, 6.934], [10.137, 0.756, 12.48], [4.749, 7.971, 5.525], [0.517, 7.113, 6.063], [4.431, 6.442, 5.91], [9.022, 8.336, 9.996], [0.293, 8.938, 8.062], [9.954, 2.555, 10.624], [5.069, 9.499, 5.983], [2.132, 6.405, 15.838], [9.021, 3.528, 19.28], [1.745, 7.588, 17.483], [3.72, 9.144, 22.777], [4.838, 7.396, 23.065], [6.203, 0.393, 24.538], [2.067, 5.859, 18.836], [3.719, 5.649, 22.777], [4.836, 0.395, 23.063], [10.112, 3.853, 21.004], [2.719, 8.371, 19.387], [7.501, 9.138, 24.166], [3.72, 2.147, 22.775], [0.193, 2.202, 19.067], [8.971, 5.642, 22.777], [6.247, 2.139, 22.579], [8.646, 0.389, 24.588], [0.123, 7.372, 20.858], [3.581, 4.546, 19.222], [2.253, 9.143, 24.17], [0.72, 5.471, 20.383], [3.396, 3.896, 24.589], [8.212, 9.398, 19.057], [4.085, 3.672, 17.375], [8.645, 3.887, 24.587], [4.835, 3.897, 23.063], [8.65, 7.39, 24.594], [7.498, 2.138, 24.164], [3.172, 0.041, 15.434], [1.698, 0.986, 14.788], [6.133, 6.609, 14.422], [2.25, 2.145, 24.165], [1.178, 9.142, 20.474], [0.954, 3.895, 24.539], [8.972, 9.138, 22.776], [9.454, 0.353, 18.983], [3.893, 1.165, 16.9], [10.09, 7.39, 23.068], [10.086, 3.89, 23.064], [1.001, 9.134, 22.586], [7.501, 5.639, 24.166], [10.463, 0.326, 20.844], [6.251, 2.181, 20.445], [3.402, 7.397, 24.596], [1.562, 1.983, 20.506], [0.217, 9.078, 18.693], [6.139, 9.713, 16.288], [4.916, 3.853, 20.852], [6.249, 9.136, 22.582], [6.208, 7.39, 24.539], [4.392, 9.214, 20.204], [5.054, 5.762, 18.954], [6.204, 3.893, 24.537], [2.25, 5.645, 24.169], [2.155, 3.982, 20.64], [0.997, 2.139, 22.581], [9.804, 5.335, 18.921], [8.877, 7.624, 18.571], [6.248, 5.64, 22.581], [7.835, 6.815, 20.005], [0.998, 5.639, 22.583], [7.329, 4.023, 20.19], [3.146, 2.298, 19.066], [3.396, 0.396, 24.588], [8.97, 2.138, 22.773], [2.298, 9.199, 16.506], [0.959, 7.39, 24.544], [0.955, 0.395, 24.539], [8.092, 1.621, 19.814], [6.273, 5.807, 20.461], [5.184, 0.468, 20.922], [10.086, 0.389, 23.064], [0.048, 5.537, 15.541], [10.347, 7.064, 17.079], [4.963, 7.473, 20.995], [5.184, 1.454, 11.506], [4.19, 2.236, 17.907], [5.556, 1.984, 18.538], [10.051, 3.245, 15.8], [4.8, 1.09, 14.009], [2.559, 0.158, 20.59], [6.965, 10.4, 14.515], [4.178, 6.888, 14.94], [4.755, 7.65, 16.775], [5.826, 3.274, 13.203], [8.156, 3.114, 17.353], [7.232, 7.673, 17.324], [7.805, 8.634, 14.046], [4.855, 2.218, 12.919], [5.506, 9.106, 18.598], [5.942, 8.506, 17.235], [9.475, 1.009, 17.033], [8.929, 2.28, 16.339], [8.279, 1.693, 15.048], [3.376, 2.717, 12.675], [0.177, 2.022, 14.029]]}, "structure_after_r2SCAN": {"cell_angstrom": [10.5, 10.5, 30.0], "elements": "Si O O Si O O Si O O O O O O O O O O O Si Si O Si O O O O Si Si O O Si O O Si Si O Si O Si Si O O O O Si Si O O O O O O O Si Si O O O Si Si Si O O Si O O O Si O O O Si O Hf Hf O Hf O O O Hf O O Hf O O O O O O Hf Hf Hf O O O O Hf O Hf Hf O O Hf Hf O O Hf O Hf Hf O Hf O Hf O Hf O O O O O Hf O O Hf O O O Hf O O O O O O O O O O O Hf O Hf Lu O O O P O O O O Lu Lu O O O O O P O P O P O O Lu", "tags": "110110010111001001101111011001000100010100000111100100100011011010001010111222122112212221121211222211121221122221121111221122121121211221221112111111111111111111111111", "positions_angstrom": [[4.286, 9.18, 12.726], [3.383, 6.61, 9.991], [6.627, 9.704, 5.547], [9.45, 1.066, 11.207], [7.799, 6.552, 12.28], [6.718, 4.893, 7.741], [4.509, 2.993, 8.454], [5.889, 2.93, 9.3], [7.6, 8.615, 7.839], [4.173, 8.98, 14.32], [5.439, 5.557, 11.341], [6.746, 9.915, 9.939], [5.556, 5.339, 5.404], [1.045, 4.351, 6.065], [3.758, 9.838, 10.014], [8.348, 3.036, 8.404], [1.243, 9.675, 5.678], [7.62, 4.791, 10.235], [2.386, 3.896, 12.377], [0.204, 8.68, 6.455], [4.127, 7.655, 12.243], [6.442, 0.249, 11.282], [2.992, 10.079, 12.289], [1.184, 9.135, 10.512], [4.457, 6.346, 7.524], [7.861, 0.911, 11.718], [4.02, 6.27, 11.434], [7.862, 9.688, 6.624], [9.864, 2.401, 6.368], [1.773, 3.72, 10.883], [4.021, 10.445, 8.564], [7.293, 3.114, 5.956], [2.915, 6.08, 5.431], [0.983, 2.622, 9.997], [3.371, 5.82, 8.586], [4.822, 3.277, 6.875], [7.117, 3.914, 8.985], [9.681, 0.184, 9.845], [1.555, 5.878, 6.32], [6.957, 6.046, 11.034], [3.652, 4.265, 9.004], [3.831, 10.454, 5.444], [1.917, 5.953, 7.902], [3.85, 1.557, 8.653], [6.113, 4.17, 6.402], [2.342, 10.241, 10.799], [6.706, 7.275, 9.973], [1.276, 3.819, 13.519], [5.839, 9.664, 12.382], [1.891, 1.73, 6.296], [5.171, 9.845, 7.582], [1.78, 1.192, 10.319], [8.015, 0.734, 7.113], [0.844, 2.901, 6.801], [7.783, 7.021, 13.892], [9.223, 9.119, 5.946], [2.683, 10.059, 7.728], [0.941, 3.118, 8.414], [10.341, 9.222, 9.589], [7.536, 8.534, 9.449], [2.395, 0.167, 6.242], [3.107, 5.359, 12.423], [9.06, 6.264, 14.566], [8.362, 2.306, 6.934], [10.28, 0.724, 12.511], [4.749, 7.971, 5.525], [0.517, 7.113, 6.063], [4.431, 6.442, 5.91], [9.07, 8.286, 9.982], [0.293, 8.938, 8.062], [9.981, 2.515, 10.64], [5.069, 9.499, 5.983], [2.269, 6.472, 15.868], [9.198, 3.61, 19.27], [1.897, 7.685, 17.506], [3.924, 9.226, 22.754], [5.041, 7.478, 23.043], [6.406, 0.475, 24.516], [2.263, 5.96, 18.833], [3.922, 5.732, 22.755], [5.039, 0.477, 23.041], [10.294, 3.934, 20.976], [2.892, 8.452, 19.391], [7.704, 9.221, 24.144], [3.924, 2.229, 22.753], [0.367, 2.27, 19.045], [9.174, 5.724, 22.755], [6.45, 2.221, 22.557], [8.848, 0.471, 24.566], [0.302, 7.447, 20.83], [3.761, 4.622, 19.194], [2.456, 9.225, 24.148], [0.901, 5.552, 20.351], [3.6, 3.979, 24.567], [8.356, 9.487, 19.049], [4.167, 3.762, 17.318], [8.848, 3.97, 24.565], [5.038, 3.98, 23.041], [8.853, 7.473, 24.572], [7.701, 2.22, 24.142], [3.388, 0.07, 15.45], [1.918, 1.002, 14.777], [6.289, 6.63, 14.402], [2.453, 2.227, 24.143], [1.351, 9.225, 20.463], [1.157, 3.978, 24.517], [9.175, 9.221, 22.754], [9.62, 0.428, 18.991], [4.11, 1.252, 16.869], [10.292, 7.473, 23.046], [10.288, 3.972, 23.042], [1.204, 9.216, 22.564], [7.704, 5.722, 24.144], [10.638, 0.407, 20.831], [6.425, 2.27, 20.425], [3.605, 7.48, 24.574], [1.74, 2.068, 20.484], [0.385, 9.163, 18.68], [6.208, 9.772, 16.188], [5.09, 3.947, 20.833], [6.452, 9.219, 22.56], [6.412, 7.473, 24.517], [4.569, 9.299, 20.19], [5.24, 5.82, 18.918], [6.407, 3.976, 24.515], [2.453, 5.728, 24.147], [2.331, 4.057, 20.606], [1.2, 2.221, 22.559], [10.031, 5.374, 18.851], [9.018, 7.739, 18.524], [6.451, 5.723, 22.559], [8.006, 6.856, 19.92], [1.201, 5.721, 22.561], [7.517, 4.1, 20.185], [3.311, 2.352, 19.032], [3.599, 0.479, 24.566], [9.173, 2.22, 22.751], [2.494, 9.285, 16.562], [1.162, 7.472, 24.522], [1.158, 0.477, 24.517], [8.259, 1.699, 19.794], [6.446, 5.876, 20.438], [5.376, 0.551, 20.886], [10.289, 0.472, 23.042], [0.187, 5.607, 15.596], [10.489, 7.179, 17.051], [5.164, 7.558, 20.963], [5.31, 1.421, 11.47], [4.346, 2.34, 17.872], [5.722, 2.174, 18.508], [10.233, 3.276, 15.818], [4.936, 1.083, 13.957], [2.734, 0.241, 20.584], [7.144, 10.443, 14.449], [4.327, 6.86, 14.96], [4.909, 7.689, 16.758], [5.955, 3.263, 13.139], [8.31, 3.18, 17.336], [7.385, 7.808, 17.262], [7.96, 8.653, 13.998], [4.984, 2.207, 12.865], [5.637, 9.218, 18.535], [6.068, 8.593, 17.189], [9.613, 1.055, 17.022], [9.085, 2.335, 16.342], [8.444, 1.756, 15.039], [3.509, 2.693, 12.595], [0.334, 1.999, 14.078]]}, "run_times": ["melt and quench of 2 cells with the learned potential PET-MAD, 64 runs (168 atoms): 2,691 to 5,800 s each on 4 vCPUs (AMD EPYC, Intel Xeon).", "r²SCAN relaxation, 128 runs (168 atoms): 142 to 1,393 s each on 16 vCPUs (AMD EPYC, Intel Xeon).", "HSE06 single point, 4 runs (168 atoms): 432 to 876 s each on 16 vCPUs (AMD EPYC, Intel Xeon)."]}